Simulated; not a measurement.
{"formula": "Ni(H2PO4)2·2H2O", "space_group": "P2_1/c", "property": "altermagnetism and spin splitting", "method": {"name": "r²SCAN+U+rVV10 (U = 2.4 eV on Ni)", "program": "dft", "known_error": "Its classing of a given order agreed with a second analysis for all 137 antiferromagnets in our tests, and r²SCAN overstated the largest splitting by 40% in the one metal that we set against photoemission (Yang et al., arXiv:2405.12575)."}, "notes": ["These values belong to the calculated collinear order, which may well not be the real one, and another order would have others.", "A mean splitting is over a k-mesh with points where symmetry allows no splitting, which in our tests made it typically 5% too low, and can hide most of a small one.", "The remaining notes are on the crystal's structure and ground state.", "In our tests on oxides of divalent Mn or Ni, the gap in r²SCAN with a U was mostly too narrow, by up to 1.8 eV.", "r²SCAN+U+rVV10 can choose the wrong magnetic order, or give one to a crystal that really has none."], "caution": "Some of these results are doubtful; see the notes after them.", "structure": {"cell": {"a": 5.211, "b": 9.792, "c": 8.569, "beta": 124.29}, "sites": [["Ni", "2a", 0, 0, 0], ["H", "4e", 0.1199, 0.2209, 0.5095], ["H", "4e", 0.4126, 0.5755, 0.3393], ["H", "4e", 0.4244, 0.0487, 0.7323], ["H", "4e", 0.4641, 0.611, 0.1017], ["P", "4e", 0.0986, 0.7156, 0.8387], ["O", "4e", 0.0127, 0.1678, 0.8578], ["O", "4e", 0.1325, 0.6306, 0.3631], ["O", "4e", 0.1393, 0.1651, 0.6154], ["O", "4e", 0.4167, 0.6431, 0.9777], ["O", "4e", 0.462, 0.0363, 0.2047]], "relaxed_in": "r²SCAN+U+rVV10 (U = 2.4 eV on Ni)", "starting_structure": "a calculated one from the Materials Project"}, "values": {"is_altermagnet": true, "largest_spin_moment_within_a_sphere_μB": 1.75, "wave_type": "d", "mean_splitting_in_the_top_1_eV_of_filled_states_eV": 0.03, "mean_splitting_in_the_bottom_1_eV_of_empty_states_eV": 0.001, "largest_splitting_in_those_filled_states_eV": 0.168, "is_clearly_below_other_sorts_of_order": false, "best_other_order_less_best_altermagnet_meV_per_magnetic_atom": -0.2}, "ground_state": {"method": "r²SCAN+U+rVV10", "program": "dft", "energy_above_hull_meV_per_atom": 0, "magnetic_order": "antiferromagnetic"}, "notes_on_the_results": {"notes": ["In the calculated order, spins are parallel out to 5.21 Å, and opposed in all of the Ni–Ni pairs at 6.51 Å and in all at 6.66 Å. The real crystal's pattern can be another.", "It is an altermagnet, of d-wave type. No translation or inversion takes one spin's atoms to the other's, but a twofold screw rotation does. So the two spins' bands are split, with a sign that changes across two surfaces through Γ. Of the orders that were searched, the best that isn't an altermagnet lies within 0.5 meV per Ni of it, which is too close to rank. That compares the best order of each sort on the structure and k-points of the search's rougher runs, and so leaves out what each gains by relaxing. An order that alternates from cell to cell is no altermagnet. For each of the 7 distinct ways to double the cell, the one that is most like this order was also run, with no atom moved from this order's own relaxed structure. The lowest of those, which alternates across the (100) planes, lies within 0.5 meV per Ni of it, which is too close to rank. The energy that is given for the best other order counts the lowest of the doubled cells too.", "The splittings leave out spin–orbit coupling, and are between each band and the same band of the other spin at its k-point. The largest splitting found in the top 1 eV of the filled states is 0.17 eV, between −0.44 and −0.27 eV from the valence top, at a point near k = (0.5, 0.17, −0.33). Bands are paired in order of energy, which understates a splitting where they cross. Here k is in the reciprocal axes of the conventional cell."]}, "run_times": {"this_property": ["r²SCAN+U+rVV10 single point, 8 runs (spin-polarised): from 24 s (42 atoms, 64 k-points) to 73 s (84 atoms, 32 k-points) on 16 vCPUs (AMD EPYC), summing to 7.2 min."]}}